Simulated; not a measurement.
{"formula": "FeF3", "space_group": "Cmcm", "property": "altermagnetism and spin splitting", "method": {"name": "r²SCAN+U (U = 2.5 eV on Fe)", "program": "dft", "known_error": "Its classing of a given order agreed with a second analysis for all 137 antiferromagnets in our tests, so it is as sure as the calculated order and structure."}, "notes": ["These values belong to the calculated collinear order, which may well not be the real one, and another order would have others.", "The remaining notes are on the crystal's structure and ground state.", "In our tests on five chlorides and bromides, the gap in r²SCAN with a U was up to 1.5 eV too narrow. We have tested no fluoride, whose gap may be several eV too narrow.", "r²SCAN+U can choose the wrong magnetic order, or give one to a crystal that really has none."], "caution": "Some of these results are doubtful; see the notes after them.", "values": {"is_altermagnet": false, "largest_spin_moment_within_a_sphere_μB": 4.1, "best_other_order_less_best_altermagnet_meV_per_magnetic_atom": -0.1}, "measured": ["Measured on FeF3 (Fd-3m): ordered moment 3.32 μB (for Fe, by neutron scattering)."], "structure": {"cell": {"a": 7.43, "b": 12.749, "c": 7.531}, "sites": [["Fe", "4a", 0, 0, 0], ["Fe", "8d", 0.25, 0.25, 0], ["F", "4c", 0, 0.0346, 0.25], ["F", "8f", 0, 0.2835, 0.0417], ["F", "8g", 0.2181, 0.7218, 0.25], ["F", "16h", 0.1836, 0.105, 0.5399]], "relaxed_in": "r²SCAN+U (U = 2.5 eV on Fe)", "starting_structure": "a calculated one from the Materials Project"}, "ground_state": {"method": "r²SCAN+U", "program": "dft", "energy_above_hull_meV_per_atom": 16, "magnetic_order": "antiferromagnetic"}, "notes_on_the_results": {"notes": ["In the calculated order, spins are opposed in half of the Fe1–Fe2 pairs at 3.69 Å and in all of the Fe2–Fe2 pairs at 3.71 Å. An element's sites are numbered as they come in the structure. The real crystal's pattern can be another.", "It isn't an altermagnet, since a translation takes one spin's atoms to the other's, which makes the two spins' bands the same at every k-point. Of the orders that were searched, the best altermagnet lies within 0.5 meV per Fe of it, which is too close to rank. That compares the best order of each sort on the structure and k-points of the search's rougher runs, and so leaves out what each gains by relaxing. The two oppose about the same shares of the near pairs of spins, so a list of orders by those shares may show them as one.", "The remaining notes are on the crystal's structure and ground state.", "The crystal lies 16 meV per atom above another structure of this formula, a measured one (COD 1000476) in space group R-3c.", "A non-collinear magnetic order, of which none was calculated, is likely to be lower."]}}